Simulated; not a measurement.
{"formula": "MgIn2Ga6", "space_group": "P6/mmm", "property": "relaxed structure and formation energy", "method": {"name": "r²SCAN", "program": "dft", "known_error": "On alloys and other crystals with few anions or none in our tests, it missed measured formation enthalpies by 0.05 eV per atom and volumes by 1.5% on average. Its competing phases and elements may have used any of our builds. Put on one zero, their energies agreed within 0.13 meV per atom in nine of ten, but about one magnetic run in fifty ended in another state."}, "notes": ["A learned potential took the relaxation's first steps, and DFT finished it. No distortion of lower symmetry was looked for, except any that an order of spins or orbitals brings, so the crystal may be unstable against one.", "The hull is built from a list of measured and predicted phases of these elements, in the same method. Most of those were relaxed by a learned potential and then loosely by DFT, which in a few left the potential's cell as it was.", "The states at the Fermi level are averaged over about 0.1 eV.", "The formation energy is relative to hcp Mg, tetragonal In and α-Ga.", "Our list of phases has no other structure of this formula, so none was compared."], "structure": {"cell": {"a": 8.57, "c": 2.907}, "sites": [["Mg", "1a", 0, 0, 0], ["In", "2d", "1/3", "2/3", 0.5], ["Ga", "6k", 0.3171, 0, 0.5]], "relaxed_in": "r²SCAN", "before_relaxation": {"source": "a calculated one from the Alexandria database", "space_group": "P6/mmm", "cell": {"a": 8.683, "c": 2.954}, "sites": [["Mg", "1a", 0, 0, 0], ["In", "2d", "1/3", "2/3", 0.5], ["Ga", "6k", 0.3202, 0, 0.5]]}}, "values": {"formation_energy_eV_per_atom": 0.083, "energy_above_hull_meV_per_atom": 136, "cohesive_energy_eV_per_atom": 2.53, "band_gap_eV": 0.0, "states_at_fermi_level_per_eV_per_atom": 0.46, "unenhanced_sommerfeld_coefficient_mJ_per_K2_per_mol_of_atoms": 1.08, "density_g_per_cm3": 6.04, "volume_Å3_per_atom": 20.54, "magnetic_order": "none", "dimensions_of_bonding": 3, "is_polar": false, "nearest_neighbours_Å": {"Ga–Ga": 2.72, "In–In": 2.91, "Mg–Mg": 2.91}, "neighbours": {"Mg": "2 Mg at 2.91 Å and 12 Ga at 3.08 Å", "In": "2 In at 2.91 Å and 6 Ga at 2.93 Å", "Ga": "5 Ga (2 at 2.72, 2 at 2.91 and 1 at 3.13 Å), 2 In at 2.93 Å and 2 Mg at 3.08 Å"}, "lowest_mixture_of_other_formulas": [{"formula": "Mg2Ga5", "space_group": "I4/mmm", "share_of_atoms": 0.389, "formation_energy_eV_per_atom": -0.137, "structure_is_from": "the Materials Project"}, {"formula": "Ga", "share_of_atoms": 0.389}, {"formula": "In", "share_of_atoms": 0.222}], "energy_above_that_mixture_meV_per_atom": 136}, "notes_on_the_results": {"notes": ["No moments survive from a start with parallel spins."]}, "run_times": {"relaxation_and_ground_state": ["The learned potential PET-MAD, first guess at the structure, which DFT may not use (9 atoms): 17 s on 4 vCPUs (AMD EPYC).", "r²SCAN single point, 3 runs (9 atoms): from 11 s (192 k-points, light settings) to 20 s (192 k-points, spin-polarised, light settings) on 4 vCPUs (Intel Xeon), summing to 47 s.", "r²SCAN relaxation, 3 runs (9 atoms): from 7 s (325 k-points, 6 steps) to 13 s (612 k-points, 4 steps) on 16 vCPUs (Intel Xeon), summing to 32 s.", "r²SCAN single point with band energies (9 atoms, 350 k-points, bands at 138 k-points): 12 s on 16 vCPUs (Intel Xeon).", "Together these used 16 vCPU-minutes."]}}